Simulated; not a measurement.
{"formula": "Pt4Cu3Sb", "space_group": "I4/mmm", "property": "band gap", "method": {"name": "HSE06, without phonons or spin–orbit coupling, but for the values that name the coupling", "program": "dft", "known_error": "In our tests HSE06 closed several narrow gaps, of up to 0.3 eV, and an optical one of 0.75 eV. A zero can also be false where the real crystal has a lower symmetry."}, "structure": {"cell": {"a": 4.019, "c": 14.358}, "sites": [["Pt", "8g", 0, 0.5, 0.1296], ["Cu", "2a", 0, 0, 0], ["Cu", "4e", 0, 0, 0.2488], ["Sb", "2b", 0, 0, 0.5]], "relaxed_in": "r²SCAN", "starting_structure": "a calculated one from the Alexandria database"}, "values": {"band_gap_eV": 0.0, "band_gap_with_spin_orbit_eV": 0.0}, "ground_state": {"method": "r²SCAN", "program": "dft", "energy_above_hull_meV_per_atom": 23, "band_gap_eV": 0.0, "band_gap_with_spin_orbit_eV": 0.0, "magnetic_order": "none"}, "notes_on_the_results": {"notes": ["When HSE06 is made self-consistent with spin–orbit coupling, there is still no gap."]}, "run_times": {"this_property": ["HSE06 single point with band energies (8 atoms, 147 k-points, bands at 8 k-points): 21 s on 16 vCPUs (AMD EPYC).", "r²SCAN+SOC single point with band energies (8 atoms, 243 k-points, with a search for the band edges over many further k-points): 15 s on 16 vCPUs (AMD EPYC).", "HSE06+SOC single point with band energies (8 atoms, 147 k-points, bands at 2 k-points): 68 s on 32 vCPUs (AMD EPYC).", "Together these used 46 vCPU-minutes."]}}